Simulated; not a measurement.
{"formula": "CsTl4Sb2", "space_group": "Cmmm", "property": "electric field gradients and quadrupole couplings", "method": {"name": "r²SCAN+rVV10", "program": "dft", "known_error": "In our tests on 74 crystals, 83 quadrupole couplings of various elements lay typically 10% from the measured ones, and within 25% four times in five, though small ones can be far off."}, "notes": ["The gradients are for atoms at rest. Vzz is the tensor's principal value of largest size. A coupling is the size of eQVzz/h, for the isotope's tabulated quadrupole moment Q (Stone, IAEA, INDC(NDS)-0833, 2021). A site's number counts its element's sites in the structure's order.", "Spin–orbit coupling is left out, which can move the gradients at and beside Tl and Sb. In our tests it moved some heavy elements' by next to nothing, and Bi's in Bi₂Se₃ by over half.", "We haven't compared a gradient at Tl1 and Tl2 with measurement, so the known error doesn't cover it."], "structure": {"cell": {"a": 5.138, "b": 18.565, "c": 5.111}, "sites": [["Cs", "2a", 0, 0, 0], ["Tl", "4i", 0, 0.3172, 0], ["Tl", "4j", 0, 0.1828, 0.5], ["Sb", "4j", 0, 0.4222, 0.5]], "relaxed_in": "r²SCAN+rVV10", "starting_structure": "a calculated one from the Alexandria database"}, "values": {"sites": {"Cs": {"Vzz_1e21_V_per_m2": 5.22, "asymmetry": 0.11, "isotope": "133Cs", "quadrupole_coupling_size_MHz": 0.433, "highest_NQR_line_MHz": 0.093}, "Tl1": {"Vzz_1e21_V_per_m2": 14.1, "asymmetry": 0.2}, "Tl2": {"Vzz_1e21_V_per_m2": 12.8, "asymmetry": 0.39}, "Sb": {"Vzz_1e21_V_per_m2": 24.4, "asymmetry": 0.17, "Vzz_axis": "along b (towards a neighbouring Sb)", "isotope": "121Sb", "quadrupole_coupling_size_MHz": 320, "highest_NQR_line_MHz": 95.5}}}, "ground_state": {"method": "r²SCAN+rVV10", "program": "dft", "energy_above_hull_meV_per_atom": 29, "magnetic_order": "none"}, "notes_on_the_results": {"notes": ["By Löwdin's projections, Sb's p orbital along the axis of Vzz holds 0.94 electrons, and the two across it 1.19 each on average. These counts move charge from anions to cations, so they compare only between sites with like neighbours, and to about 0.03 electron. In our tests such counts followed large changes of a gradient, but not always those of about 10%.", "At Cs, Tl1 and Tl2, a coarser mesh of k-points may change the gradient by up to a quarter, or by 0.04 × 10²¹ V/m² where it is small."]}, "run_times": {"this_property": ["r²SCAN+rVV10 single point with electric field gradients, 2 runs (7 atoms): 11 s (800 k-points) and 29 s (1,728 k-points) on 16 vCPUs (Intel Xeon).", "r²SCAN+rVV10 single point (7 atoms, 384 k-points): 35 s on 4 vCPUs (Intel Xeon).", "Together these used 13 vCPU-minutes."]}}